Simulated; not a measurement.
{"formula": "Sc5NpN6", "space_group": "C2/m", "property": "orbital make-up of the electronic states", "method": {"name": "r²SCAN, with Löwdin's projections of the states", "program": "our DFT code", "known_error": "In our tests on 61 crystals, our DFT code and VASP agreed within 0.05 eV on a centre and 1 point on a share nine times in ten, but another choice of orbitals often changes a share by 10 to 60% of itself, and typically moves a centre by 0.1 eV, or by 0.3 for an early metal's d and 0.7 for a metal's p."}, "notes": ["Our DFT code projects the states on free atoms' orbitals, made orthogonal by Löwdin's method, and our own script averages over energy, so counts and shares are approximate.", "A shell's centre is the mean energy of the middle 80% of its filled states, over all its element's atoms, and its marks are the means around their 10% and 90% points. Its count includes its share of the bonds, so a formally empty shell has one too.", "What a shell has below the lowest energy that is counted, as in the 2s bands of N, O and F, is left out, so its count can be short.", "Energies are from the Fermi level, and states are counted down to −12 eV. A shell may have gaps between its marks, so its centre is a mean and needn't be a level. Weight in a distant band can pull a mark far out, and the centre too.", "In reality the 5f states of Np are much changed by spin–orbit coupling and by correlation, which are left out, so their figures are only a rough guide.", "Densities of states are of both spins, and are converged to about 5%, except beside narrow peaks and in dips. Those at the Fermi level are averaged over about 0.1 eV, so beside a steep edge they take in its tail.", "The rest of the states lies in shells that aren't named, such as most elements' outer s, or in no orbital, as between the atoms. Most metals' empty p shells aren't projected on, so their neighbours' counts and shares take in part of that weight.", "The d shells of Sc and Np are wide enough to take in part of the neighbours' states, so their weight in the filled states and at the Fermi level can be too high.", "The remaining notes are on the crystal's structure and ground state.", "A partly filled 5f shell has several states in r²SCAN, and a calculation can end in one that is up to 0.1 eV per atom above the lowest, with another gap and another ranking of the magnetic orders. In our tests, r²SCAN's volumes for metals with moments on uranium, plutonium or americium ran from 6% too small to 15% too large.", "The ground state's moments on neptunium are the spins alone, without the orbital moments that spin–orbit coupling brings. The real moments on neptunium, and their order, may be quite different, and in many such metals they vanish.", "DFT can miss strong correlation in the 5f bands of neptunium, so the real states at the Fermi level may be quite different.", "r²SCAN can give a metal moments that are too large, or that the real one lacks, and can choose the wrong order."], "structure": {"cell": {"a": 5.611, "b": 9.73, "c": 5.604, "beta": 109.37}, "sites": [["Sc", "2a", 0, 0, 0], ["Sc", "4g", 0, 0.3298, 0], ["Sc", "4h", 0, 0.1661, 0.5], ["Np", "2d", 0, 0.5, 0.5], ["N", "4i", 0.2456, 0, 0.7512], ["N", "8j", 0.2538, 0.3308, 0.7537]], "relaxed_in": "r²SCAN", "starting_structure": "a calculated one from the Alexandria database"}, "values": {"filled_shells": {"Sc 3d": {"electrons_per_atom": 1.4, "centre_eV": -3.56, "lower_mark_eV": -5.2, "upper_mark_eV": -1.0}, "Np 6d": {"electrons_per_atom": 1.9, "centre_eV": -4.34, "lower_mark_eV": -5.7, "upper_mark_eV": -2.3}, "Np 5f": {"electrons_per_atom": 3.8, "centre_eV": -1.48, "lower_mark_eV": -3.8, "upper_mark_eV": -0.7}, "N 2p": {"electrons_per_atom": 4.1, "centre_eV": -3.83, "lower_mark_eV": -5.3, "upper_mark_eV": -2.6}}, "states_at_the_fermi_level_per_eV_per_atom": 0.18, "mean_states_per_eV_per_atom_in_ranges_from_the_fermi_level": {"−1.5 to 0 eV": 0.22, "−0.3 to 0 eV": 0.14, "0 to 0.3 eV": 0.23, "0 to 1.5 eV": 0.45}, "shares_at_the_fermi_level_percent": {"Sc 3d": 58, "Np 5f": 24, "N 2p": 9, "Np 6d": 8, "the rest": 2}, "states_at_the_fermi_level_per_eV_per_atom_of_its_element": {"Sc 3d": 0.25, "Np 6d": 0.16, "Np 5f": 0.51, "N 2p": 0.031}}, "ground_state": {"method": "r²SCAN", "program": "our DFT code", "energy_above_hull_meV_per_atom": 32, "magnetic_order": "antiferromagnetic"}, "notes_on_the_results": {"notes": ["Within 1.5 eV of the Fermi level the density of states, per eV and atom and averaged over about 0.1 eV, is highest (0.81) at −0.80 eV. It stays above half of that from −1.03 to −0.68 eV. Unaveraged, it is under 0.002, as in a gap or a very light band, from about −2.08 to −1.08 eV."]}, "run_times": {"this_property": ["Our DFT code, r²SCAN single point with density of states (24 atoms, 256 k-points, 1,372-point k-mesh for the density of states, spin-polarised): 7.6 min on 16 vCPUs (Intel Xeon)."]}}